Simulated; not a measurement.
{"formula": "ScHfFe4", "space_group": "F-43m", "property": "optical response and colour of a metal", "method": {"name": "r²SCAN", "program": "dft", "known_error": "In our tests on 21 metals, its reflectance near 633 nm missed the measured one by 4 percentage points in the median, but by 19 to 28 in copper, TiN and AuAl₂, and in an earlier test by 38 in VN."}, "notes": ["The spectrum is that of independent particles, without local fields or spin–orbit coupling. The free electrons' damping isn't calculated, but taken as 0.1 eV. The transitions between bands are smeared by 0.1 eV, and their lifetimes, which would smooth peaks and dips, are left out.", "A reflectance is a flat surface's at normal incidence, and the colour is that of its mirror reflection in daylight. They and ε are means over polarisations. The film is free-standing and has that mean ε, and the sunlight is AM1.5G. The sphere is far smaller than the wavelength, and a value for a range is a mean over photon energy. The dip is the lowest clear local minimum from 390 to 750 nm, and its place is only rough.", "These are the figures of the magnetic order that is given, and can change much with that order. The plasma energy and colour can be far off if the moments are false.", "The lowest plasmon is taken as the first energy at which ε₁ rises through zero with an ε₂ under 2, or under 5 if that zero is sharp. The strongest peak of energy loss can lie far higher. Over 8 eV ε₁ often grazes zero, so the plasmon can be many eV wide, and another zero could have counted. Its energy hasn't been tested against measurement.", "The remaining notes are on the crystal's structure and ground state.", "r²SCAN can give a metal moments that are too large, or that the real one lacks, and can choose the wrong order."], "structure": {"cell": {"a": 7.032}, "sites": [["Sc", "4a", 0, 0, 0], ["Hf", "4c", 0.25, 0.25, 0.25], ["Fe", "16e", 0.6251, 0.6251, 0.6251]], "relaxed_in": "r²SCAN", "starting_structure": "a calculated one from the Alexandria database"}, "values": {"unscreened_plasma_energy_of_free_electrons_eV": 3.33, "lowest_plasmon_eV": 17.03, "interband_onset_eV": null, "reflectance_percent": {"450 nm": 56, "550 nm": 59, "633 nm": 62, "650 nm": 61}, "permittivity_at_633_nm": {"ε1": -1.8, "ε2": 32}, "dip_in_reflectance": {"wavelength_nm": 740, "reflectance_percent": 56}, "interband_ε2": {"0.5 eV": 34, "0.75 eV": 46, "1 eV": 56, "1.25 eV": 33, "1.5 eV": 30, "2 eV": 31, "3 eV": 14, "5 eV": 8.1}, "plasmonic_quality_−ε1/ε2_at_633_nm": 0.06, "colour_CIELAB": {"L*": 82, "a*": 1, "b*": 4, "C*": 4}, "sunlight_absorbed_by_an_opaque_piece_percent": 41, "daylight_through_a_10_nm_film_percent": 18, "absorption_of_a_small_sphere_in_water_um2_per_um3": {"400 to 700 nm": 14, "700 to 1350 nm": 4.1}, "mean_interband_ε2_from_800_to_2500_nm": 41}, "ground_state": {"method": "r²SCAN", "program": "dft", "energy_above_hull_meV_per_atom": 0, "magnetic_order": "ferrimagnetic"}, "notes_on_the_results": {"notes": ["The mean ε₁ first rises through zero at 0.44 eV, but with an ε₂ of 45 that is too damped to count as a plasmon. The lowest zero that is sharp, or has little loss, is the plasmon at 17.03 eV.", "Up to 8 eV, the mean ε₂ of the transitions between bands has a local peak of 58 at 0.9 eV. It is already over 1 at 0.3 eV, the lowest energy that is looked at, so no onset is given. A clear window, in which it stays under 1 just above the plasmon, is looked for only where the plasmon lies under 5 eV.", "The absorption of a small sphere of it in water has no strong, clear peak between 0.5 and 5 eV, but rises to 63 μm² per μm³ by 5 eV. The sphere's plasmon needs ε₁ near −3.5 and a small ε₂."]}, "run_times": {"this_property": ["r²SCAN single point with independent-particle optics (6 atoms, 1,024 k-points, 113 bands, k·p interpolation between the k-points, spin-polarised): 1.9 min on 4 vCPUs (AMD EPYC)."]}}